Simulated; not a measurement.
{"formula": "MgAu2In", "space_group": "Pmmn", "property": "electric field gradients and quadrupole couplings", "method": {"name": "r²SCAN", "program": "dft", "known_error": "These runs use's own PAW data, which differ from the ground state's."}, "notes": ["The gradients are for atoms at rest. Vzz is the tensor's principal value of largest size. A coupling is the size of eQVzz/h, for the isotope's tabulated quadrupole moment Q (Stone, IAEA, INDC(NDS)-0833, 2021).", "Spin–orbit coupling is left out, which can move the gradients at and beside Au and In. In our tests it moved some heavy elements' by next to nothing, and Bi's in Bi₂Se₃ by over half."], "caution": "Some of these results are doubtful; see the notes after them.", "structure": {"origin_choice": 2, "cell": {"a": 4.753, "b": 6.281, "c": 4.985}, "sites": [["Mg", "2a", 0.25, 0.25, 0.2157], ["Au", "4e", 0.25, -0.0004, 0.6982], ["In", "2b", 0.25, 0.75, 0.1997]], "relaxed_in": "r²SCAN", "starting_structure": "a calculated one from the Alexandria database"}, "values": {"sites": {"Mg": {"Vzz_1e21_V_per_m2": 0.33, "asymmetry": 0.77, "isotope": "25Mg", "quadrupole_coupling_size_MHz": 1.59, "highest_NQR_line_MHz": 0.437}, "Au": {"Vzz_1e21_V_per_m2": 2.34, "asymmetry": 0.19, "Vzz_axis": "at 42° to its shortest bond (to Mg)", "isotope": "197Au", "quadrupole_coupling_size_MHz": 31.0, "highest_NQR_line_MHz": 15.6}, "In": {"Vzz_1e21_V_per_m2": 1.4, "asymmetry": 0.08, "isotope": "115In", "quadrupole_coupling_size_MHz": 26.2, "highest_NQR_line_MHz": 4.36}}}, "ground_state": {"method": "r²SCAN", "program": "dft", "energy_above_hull_meV_per_atom": 39, "magnetic_order": "none"}, "notes_on_the_results": {"notes": ["By Löwdin's projections in the DFT code, Au's d orbitals hold 9.74 electrons, and dxy + dx²−y² − (dxz + dyz)/2 − dz² is 0.00, with z along the axis of Vzz. These counts move charge from anions to cations, so they compare only between sites with like neighbours, and to about 0.03 electron. A positive imbalance makes Vzz more positive, but uneven p orbitals, which aren't counted, often outweigh it.", "The gradient at Au is less sure than the known error says. Those of linear gold(I) were 11 to 38% too small, and those of square-planar gold(III) up to 1.9 mm/s off, most of all where the measured one is near zero.", "At Mg and In, a coarser mesh of k-points may change the gradient by up to a quarter, or by 0.04 × 10²¹ V/m² where it is small.", "The remaining notes are on the crystal's structure and ground state.", "Another structure of this formula, one built by analogy with a form of MgAu₂Ga, in space group P6_3/mmc, lies 9 meV per atom below the crystal."]}, "run_times": {"this_property": ["r²SCAN single point with electric field gradients (8 atoms, 2,592 k-points): 75 s on 4 vCPUs (Intel Xeon).", "r²SCAN single point with electric field gradients on a coarser k-mesh as a check (8 atoms, 1,260 k-points): 35 s on 4 vCPUs (Intel Xeon).", "r²SCAN single point (8 atoms, 576 k-points): 35 s on 4 vCPUs (Intel Xeon).", "Together these used 9.7 vCPU-minutes."]}}